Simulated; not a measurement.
{"formula": "SrAgSeBr", "space_group": "R-3m", "property": "relaxed structure and formation energy", "method": {"name": "r²SCAN+rVV10", "program": "dft", "known_error": "On layered crystals in our tests, it missed measured formation enthalpies by 0.08 eV per atom and volumes by 1.9% on average. Its competing phases and elements may have used any of our builds. Put on one zero, their energies agreed within 0.13 meV per atom in nine of ten, but about one magnetic run in fifty ended in another state."}, "notes": ["A learned potential took the relaxation's first steps, and DFT finished it. No distortion of lower symmetry was looked for, except any that an order of spins or orbitals brings, so the crystal may be unstable against one.", "The hull is built from a list of measured and predicted phases of these elements, in the same method. Most of those were relaxed by a learned potential and then loosely by DFT, which in a few left the potential's cell as it was.", "In our tests the cohesive energies of 22 transition metals missed by 0.4 eV per atom on average, and a compound carries its elements' errors in proportion.", "Our list of phases has no other structure of this formula, so none was compared.", "r²SCAN+rVV10 puts Cu's and Ag's filled d levels too high, so such a compound's gap is typically 0.6 to 1.1 eV too narrow, and can close."], "structure": {"cell": {"a": 4.451, "c": 40.036}, "sites": [["Ag", "6c", 0, 0, 0.1881], ["Sr", "6c", 0, 0, 0.4102], ["Se", "6c", 0, 0, 0.12], ["Br", "6c", 0, 0, 0.2965]], "relaxed_in": "r²SCAN+rVV10", "before_relaxation": {"source": "a calculated one from the Alexandria database", "space_group": "R-3m", "cell": {"a": 4.515, "c": 42.046}, "sites": [["Ag", "6c", 0, 0, 0.1882], ["Sr", "6c", 0, 0, 0.4137], ["Se", "6c", 0, 0, 0.1221], ["Br", "6c", 0, 0, 0.2913]]}}, "values": {"formation_energy_eV_per_atom": -1.517, "energy_above_hull_meV_per_atom": 36, "cohesive_energy_eV_per_atom": 3.84, "band_gap_eV": 1.91, "gap_is_direct": true, "least_direct_gap_eV": 1.91, "density_g_per_cm3": 5.14, "volume_Å3_per_atom": 28.62, "magnetic_order": "none", "dimensions_of_bonding": 2, "is_polar": false, "nearest_neighbours_Å": {"Ag–Se": 2.73, "Sr–Br": 3.03}, "neighbours": {"Ag": "4 Se (1 at 2.73 and 3 at 2.76 Å) and 3 Ag at 3.09 Å [AgSe₄ tetrahedron]", "Sr": "3 Br at 3.03 Å and 3 Se at 3.10 Å [SrBr₃Se₃ octahedron, angles 87 to 95°]", "Se": "4 Ag (1 at 2.73 and 3 at 2.76 Å) and 3 Sr at 3.10 Å", "Br": "3 Sr at 3.03 Å"}, "shortest_distances_of_other_pairs_Å": {"Ag–Sr": 3.75}, "lowest_mixture_of_other_formulas": [{"formula": "Ag2Se", "space_group": "P2_12_12_1", "share_of_atoms": 0.375, "formation_energy_eV_per_atom": -0.125, "structure_is_from": "the Materials Project"}, {"formula": "SrBr2", "space_group": "P4/n", "share_of_atoms": 0.375, "formation_energy_eV_per_atom": -2.424, "structure_is_from": "the Materials Project"}, {"formula": "SrSe", "space_group": "Fm-3m", "share_of_atoms": 0.25, "formation_energy_eV_per_atom": -2.388, "structure_is_from": "the Materials Project"}], "energy_above_that_mixture_meV_per_atom": 36}, "notes_on_the_results": {"notes": ["Through its 4 Se, Ag shares edges with 3 Ag and 3 Sr, and corners with 6 Ag (Ag–Se–Ag 107°) and 6 Sr. Through its 3 Se and 3 Br, Sr shares edges with 3 Ag and 6 Sr, and corners with 6 Ag.", "The strongest bonds, judged by their lengths, form layers, and the shortest contact between those is Br–Br at 3.91 Å.", "The formation energy is relative to fcc Ag, fcc Sr (ferromagnetic in r²SCAN+rVV10, unlike the real metal; the moments lower that metal by about 8 meV per Sr atom), trigonal Se and solid Br₂.", "No moments survive from a start with parallel spins.", "The band gap is direct, at Γ."]}, "run_times": {"relaxation_and_ground_state": ["The learned potential PET-MAD, first guess at the structure, which DFT may not use (8 atoms): 12 s on 4 vCPUs (AMD EPYC).", "r²SCAN+rVV10 single point (8 atoms, 49 k-points, spin-polarised): 10 s on 4 vCPUs (Intel Xeon).", "r²SCAN+rVV10 relaxation (8 atoms, 49 k-points, 7 steps): 19 s on 4 vCPUs (Intel Xeon).", "r²SCAN+rVV10 relaxation (8 atoms, 196 k-points, 2 steps): 4 s on 16 vCPUs (AMD EPYC).", "r²SCAN+rVV10 single point with band energies, 2 runs (8 atoms, 49 k-points): 10 s (bands at 7 k-points) and 15 s (bands at 41 k-points) on 4 vCPUs (Intel Xeon).", "Together these used 5.5 vCPU-minutes."]}}